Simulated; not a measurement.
{"formula": "HfV2", "space_group": "Fd-3m", "property": "the elastic constants, and the bulk, shear and Young's moduli", "method": {"name": "small strains, starting from the crystal as relaxed in RPBE", "program": "our DFT code", "run_in": "RPBE", "as_run": ["Our DFT code strained the relaxed crystal, in RPBE."], "in_general": "The cell is strained slightly along each independent direction, its atoms are relaxed, and the elastic constants are read from the stresses, in the ground state's own method and magnetic order. The moduli are Hill's means for a dense polycrystal at 0 K. They say how a perfect crystal gives at first, and nothing of when it yields or breaks. Our DFT code, VASP or ABINIT gives the forces and stresses, and our own scripts fit the constants to them. Outside our DFT code they also relax the atoms, and they correct VASP's stress for its cutoff."}, "notes": ["Our DFT code strained the relaxed crystal, in RPBE."], "caution": "Some of these results are doubtful; see the notes after them.", "structure": {"origin_choice": 2, "cell": {"a": 7.383}, "sites": [["Hf", "8a", 0.125, 0.125, 0.125], ["V", "16d", 0.5, 0.5, 0.5]], "relaxed_in": "RPBE", "starting_structure": "a measured one from the Crystallography Open Database"}, "values": {"bulk_modulus_in_GPa": null, "shear_modulus_in_GPa": null, "Young's_modulus_in_GPa": null}, "notes_on_the_results": {"notes": ["Stiffness: no reliable result. A strained cell lies 0.8 meV per atom higher than it would if its stress were linear in the strain, so the stresses give no reliable elastic constants. That can happen where a strain lets an open shell's orbitals or spins settle into another state, or where the crystal is near an instability.", "A linear fit to the stresses all the same gives, in GPa, C₁₁ = 112, C₁₂ = 114, C₄₄ = 0.7 (atoms relaxed under strains of about 2%). By those the crystal would be mechanically unstable. These numbers may be far off, and don't count as results."]}, "run_times": {"this_calculation": ["Our DFT code, RPBE relaxation in a fixed cell for the elastic constants, 4 runs (6 atoms, 13×13×13 k-mesh, spin-polarised): from 9 s (1 step) to 5.2 min (3 steps) on 16 vCPUs, summing to 11 min.", "Our DFT code, RPBE relaxation in a fixed cell for the elastic constants, with its SCF unconverged, 4 runs (6 atoms, 13×13×13 k-mesh, spin-polarised): 3.0 to 4.5 min each on 16 vCPUs (Intel Xeon), summing to 14 min.", "Together these used 6.6 vCPU-hours."]}}